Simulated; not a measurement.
{"property": "core-level binding energies and their shifts (XPS)", "surface": "bare RuAl(110)", "species": "TiCl4 (titanium tetrachloride), adsorbed whole. Its Ti is bonded to 1 Ru of the surface; 4 of its Cl are each bonded to 1 Ru of the surface.", "structure_from": "r²SCAN+rVV10 in our DFT code relaxed it, after a search with a learned potential. It's the lowest structure found in which the adsorbate stays whole, but the search also met a lower product of a reaction. In that functional it lies at -3.06 eV from the clean slab and the free adsorbate.", "series": ["Core levels after adsorption of compounds of Ti on bare RuAl(110), changing the ligands", "Core levels after adsorption of the compounds MCl4 on bare RuAl(110), changing the central atom M", "Core levels after adsorption of TiCl4 on bare silicides and aluminides, changing the compound"], "slab": "The slab was cut from the bulk crystal, with 4 atomic layers. The lowest 2 are held at the bulk's places. Here its cell has 32 Ru, 32 Al, Ti and 4 Cl in all, on 1.00 nm², which makes 1.00 of the added species per nm².", "definition": "A binding energy is the energy that takes one electron out of that atom's core shell, with the other electrons relaxed and the nuclei held, as in the main line of an X-ray photoelectron spectrum (XPS). It counts from the Fermi level. For a shift from a gas, the clean face's work function is added. A shift is this line less the other, so that a positive one is a higher binding energy. Its initial-state part is the change in the depth of the shell's Kohn–Sham level without a hole, and its final-state part is the rest, which is negative where the hole is better screened. Satellites, multiplets and vibrations are left out.", "method": "Plane-wave PAW DFT in VASP 6.6.1, in r²SCAN, RPBE and PBEsol, all on that one structure, with a cutoff of 450 eV, real-space projectors, Gaussian smearing of 0.15 eV, a Γ-centred 3×3 mesh, and the Coulomb kernel cut off across the vacuum. The PAW files are Ru, Al_GW, Ti_sv and Cl_GW. Each energy is the difference of two self-consistent total energies, with and without the hole (ΔSCF). The hole is spherical and has no spin, and the rest of the core is frozen. The runs have no spin. The electron goes to the Fermi level. Our own classical correction, for a charge and its mirror image with the calculated dipole, takes out the repulsion of the hole's periodic images. Charges are Bader's, from critic2, and count the hole's own. They're only a rough guide to a shift, since a hole makes its atom's basin swell, and the border between two atoms of one element moves easily. So a species' gain of Bader electrons overstates what the hole draws from the slab, most of all where its atom is bonded to the surface. A bond here is a distance within about 0.4 Å of the sum of two covalent radii.", "scale": "The calculation gives only differences, so each functional is made to match one measured line of each element, which no shift depends on: Ti 2p3/2 at 453.8 eV from the Fermi level in titanium (as given by the X-Ray Data Booklet); Cl 2p3/2 at 207.39 eV in HCl gas (as given by Beach, 1985); Ru 3d5/2 at 280 eV from the Fermi level in ruthenium (as given by the X-Ray Data Booklet); Al 2p3/2 at 72.7 eV from the Fermi level in aluminium (as given by Preobrajenski et al., 2021).", "known_errors": "Our lab check was on faces of metals, clean and with atoms or small molecules. r²SCAN missed 19 measured shifts of the substrate's own top atoms by 0.07 eV on average, or 20% of their mean size (RPBE by 0.06 eV and PBEsol by 0.06 eV), and by 0.1 at most, and had the right sign in 15 of the 15 of 0.2 eV or more. It missed 34 binding energies by 0.20 eV on average, or 0.05% (RPBE by 0.26 eV and PBEsol by 0.27 eV), and by 0.7 at most. In a change of those from one species or surface to another it missed by 0.29 eV, or 23% of the changes' mean size. That met our own marks. It had no case like this one, with such a species on this sort of substrate, so these values' errors may be larger. A transition metal's own line in a compound is less sure: r²SCAN missed 6 measured shifts of Ti, Cr, Fe and Co between gases by 0.45 eV on average, or 18% (HSE06 by 0.30 eV). The scale of Ti, Ru and Al is set in a metallic crystal, and carries over to other materials less well. On such scales r²SCAN's binding energies of gases were off from measurements by -0.1 to +0.1 eV for Sn, -1.2 to -0.3 eV for Ti, -1.1 to -0.3 eV for Cr, +0.3 to +0.4 eV for Fe and +0.2 to +0.9 eV for Co (at most 0.3%), and no other element was tested. A distance between such a line and another element's has that error too, and shifts between like compounds should be surer. On the molecules by which we chose the PAW files, r²SCAN's shifts differed on average from those of all-electron PySCF, whose whole core relaxes, by 0.09 eV for Ti (3%; 3 molecules; 0.10 eV in the final-state part alone), 0.09 eV for Cl (3%; 7 molecules; 0.03 eV in the final-state part alone), 0.34 eV for Ru (5%; 3 molecules; 0.07 eV in the final-state part alone) and 0.15 eV for Al (6%; 6 molecules; 0.09 eV in the final-state part alone). In tests on Al, Cu or Ru, a line moved by 0.02 eV on average and 0.07 at most with the holes twice as far apart, at the same coverage (6 holes, in PBEsol); by 0.01 eV on average and 0.02 at most with a finer k-mesh (6 holes, in PBEsol); by 0.04 eV on average and 0.14 at most with a cutoff of 600 eV and exact projectors (6 holes, in r²SCAN). At the top of a tall species the holes' distance moved one by 0.11 eV. No thicker slab of a metal was tested. No shift of a surface species from a free molecule was checked against measurements, and such a one also has the error of the face's vacuum level. The lines are for this coverage, and include the field of the species in the other cells. In three PBEsol tests outside metals, a quarter of the coverage moved a line by 0.14 to 0.37 eV, or 14 to 27% of the species' change to the vacuum level. A line also depends on its structure: bonds 0.02 Å shorter moved one molecule's Hf 4f by 0.22 eV.", "doubts_on_the_structure": ["It counts as whole, but has 2 Ti–Cl bonds stretched by over 18%, and so has gone part of the way to a reaction."], "substrate": {"about": "Its own lines are of a hole in a supercell of 128 atoms of the bulk crystal, at the slab's calculated lattice. The scales' crystals have lattices of their own, so even a pure metal's line can differ a little from the one that sets its scale.", "binding_energy_eV": {"Ru 3d5/2": {"r²SCAN": 278.67, "RPBE": 278.71, "PBEsol": 278.68}, "Al 2p3/2": {"r²SCAN": 71.62, "RPBE": 71.71, "PBEsol": 71.67}}, "clean_face's_work_function_eV": {"r²SCAN": 4.75, "RPBE": 4.58, "PBEsol": 4.8}, "work_function_with_the_species_in_r²SCAN_eV": 4.98}, "lines": [{"line": "Ti 2p3/2", "atom": "Ti1", "which_is": "Ti in TiCl4, bonded to 4 Cl, and to Ru of the surface", "atoms_like_it_with_itself": 1, "bond_lengths_ang": {"Cl": [2.39, 2.39, 2.59, 2.6], "surface Ru": [2.11]}, "height_over_the_clean_face's_outermost_heavy_atom_ang": 1.9, "doubt": "So cases with and without spin compare poorly.", "binding_energy_eV": {"RPBE": 454.67, "PBEsol": 454.64}, "shifts": [{"from": "free TiCl4's Ti bonded to 4 Cl", "eV": {"RPBE": -5.35, "PBEsol": -5.11}, "initial-state_part_in_r²SCAN_eV": -2.0, "final-state_part_in_r²SCAN_eV": -3.49}], "in_r²SCAN": {"bader_charge_without_and_with_the_hole_e": [1.61, 1.27], "species'_gain_of_bader_electrons_with_the_hole": 1.21, "correction_for_the_hole's_images_already_included_eV": 0.0}}, {"line": "Cl 2p3/2", "atom": "Cl2", "which_is": "Cl in TiCl4, bonded to Ti, and to Ru of the surface", "atoms_like_it_with_itself": 4, "bond_lengths_ang": {"Ti": [2.39], "surface Ru": [2.5]}, "height_over_the_clean_face's_outermost_heavy_atom_ang": 2.5, "binding_energy_eV": {"r²SCAN": 198.47, "RPBE": 198.53, "PBEsol": 198.58}, "shifts": [{"from": "free TiCl4's Cl bonded to Ti", "eV": {"r²SCAN": -2.81, "RPBE": -2.8, "PBEsol": -2.65}, "initial-state_part_in_r²SCAN_eV": -0.45, "final-state_part_in_r²SCAN_eV": -2.36}], "in_r²SCAN": {"bader_charge_without_and_with_the_hole_e": [-0.6, -0.03], "species'_gain_of_bader_electrons_with_the_hole": 0.59, "range_of_the_like_atoms'_initial-state_shifts_from_this_one_eV": [-0.01, 0.29], "correction_for_the_hole's_images_already_included_eV": -0.02}}, {"line": "Ru 3d5/2", "atom": "Ru3", "which_is": "surface Ru bonded to 6 Al and 4 Ru, and to Cl of the species", "atoms_like_it_with_itself": 4, "bond_lengths_ang": {"Al": [2.57, 2.58, 2.6, 2.6, 2.6, 2.6], "Ru": [2.97, 2.98, 2.98, 2.99], "species Cl": [2.74]}, "height_over_the_clean_face's_outermost_heavy_atom_ang": 0.0, "binding_energy_eV": {"r²SCAN": 278.6, "RPBE": 278.64, "PBEsol": 278.64}, "shifts": [{"from": "the substrate's own line", "eV": {"r²SCAN": -0.07, "RPBE": -0.07, "PBEsol": -0.04}, "initial-state_part_in_r²SCAN_eV": 0.07, "final-state_part_in_r²SCAN_eV": -0.14}], "in_r²SCAN": {"bader_charge_without_and_with_the_hole_e": [-1.5, -1.38], "range_of_the_like_atoms'_initial-state_shifts_from_this_one_eV": [0.0, 0.1], "correction_for_the_hole's_images_already_included_eV": 0.0}}, {"line": "Ru 3d5/2", "atom": "Ru4", "which_is": "surface Ru bonded to 6 Al and 4 Ru, and to Ti of the species", "atoms_like_it_with_itself": 1, "bond_lengths_ang": {"Al": [2.54, 2.54, 2.63, 2.63, 2.63, 2.63], "Ru": [2.82, 2.82, 2.94, 2.94], "species Ti": [2.11]}, "height_over_the_clean_face's_outermost_heavy_atom_ang": -0.2, "binding_energy_eV": {"r²SCAN": 279.12, "RPBE": 279.15, "PBEsol": 279.11}, "shifts": [{"from": "the substrate's own line", "eV": {"r²SCAN": 0.45, "RPBE": 0.44, "PBEsol": 0.42}, "initial-state_part_in_r²SCAN_eV": 0.16, "final-state_part_in_r²SCAN_eV": 0.29}], "in_r²SCAN": {"bader_charge_without_and_with_the_hole_e": [-1.85, -1.78], "correction_for_the_hole's_images_already_included_eV": 0.0}}], "agreement_of_the_functionals": {"shifts_whose_sign_they_agree_on": 3, "shifts_whose_sign_they_disagree_on": 0, "other_shifts_within_0.1_eV_of_zero_in_one_or_more": 1, "their_mean_span": "0.15 eV, or 7% of the shifts' mean size"}, "clean_face's_top_atoms'_binding_energies_in_r²SCAN_eV": ["Ru bonded to 6 Al and 4 Ru, 0.0 Å deep: 278.53", "Ru bonded to 8 Al and 6 Ru, 2.1 Å deep: 278.81"], "structure": {"about": "In Å, with z along the outward normal. The atoms with lines are numbered, and the rest of the species and the slab's nearest atoms follow.", "cell_ang": [[11.907, 0.0, 0.0], [-5.954, 8.42, 0.0], [0.0, 0.0, 19.0]], "atoms": ["Ti1 0.00 0.00 0.00", "Cl2 2.31 -0.11 0.61", "Ru3 0.00 4.24 -1.89", "Ru4 0.00 -0.01 -2.11", "Cl 0.14 2.57 0.27", "Cl -0.14 -2.58 0.26", "Cl -2.31 0.09 0.61", "Ru 2.92 -0.01 -1.82", "Ru -2.93 -0.01 -1.82", "Al -1.59 -0.01 -4.09", "Al 1.58 -0.01 -4.09", "Al -1.50 6.33 -1.94", "Al 1.49 6.33 -1.94", "Al 1.47 4.21 -4.03", "Al -1.48 4.21 -4.03", "Al -1.53 2.13 -2.00", "Al 1.52 2.13 -1.96", "Al -1.52 -2.15 -1.96", "Al 1.53 -2.15 -2.00", "Ru 0.00 -4.25 -1.89", "Ru 0.00 2.10 -3.99", "Ru -0.01 -2.12 -3.99", "Ru 0.00 6.31 -4.02", "Ru 2.97 4.20 -1.97", "Ru -2.98 4.20 -1.96"]}, "run_times": ["the ground state of a slab in VASP, in PBEsol and then RPBE and then r²SCAN (69 atoms): 881 s on 16 vCPUs (AMD EPYC).", "a core hole of a slab in VASP, in PBEsol and then RPBE and then r²SCAN, 4 runs (69 atoms): 643 to 1,300 s each on 16 vCPUs (AMD EPYC, Intel Xeon)."]}